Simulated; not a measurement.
{"formula": "Na3ScSb2Te6", "space_group": "C2/m", "property": "Mössbauer parameters", "of": {"nucleus": "121Sb"}, "method": {"name": "r²SCAN+rVV10", "program": "dft", "known_error": "In our tests its isomer shifts missed 16 measured ones by 0.5 mm/s on average, and its quadrupole couplings missed 83 measured ones of various elements, three of them Sb's, by 10% in the median."}, "notes": ["The parameters are for atoms at rest. Velocities are for the γ ray of 37.13 keV. The coupling is eQVzz, for the ground level's tabulated quadrupole moment Q of −543 mb (Stone, IAEA, INDC(NDS)-0833, 2021).", "The isomer shift is against InSb, from the density at the nucleus by a straight line that is fitted to the measured shifts of 16 sites. In our tests that line put InSb itself at +0.47 mm/s, and not at zero. How well it ranks similar crystals hasn't been tested.", "Spin–orbit coupling is left out, which can move the gradients at and beside Sb and Te. In our tests it moved some heavy elements' by next to nothing, and Bi's in Bi₂Se₃ by over half.", "The remaining notes are on the crystal's structure and ground state.", "The gap in r²SCAN+rVV10 is typically 20 to 30% too narrow, by our tests."], "values": {"sites": {"Sb": {"isomer_shift_mm_per_s": -7.03, "quadrupole_coupling_mm_per_s": -0.1, "Vzz_1e21_V_per_m2": 0.22, "asymmetry": 0.06, "Vzz_axis": "at 17° to its shortest bond (to Te)"}}}, "structure": {"cell": {"a": 7.519, "b": 13.026, "c": 7.829, "beta": 108.68}, "sites": [["Na", "2a", 0, 0, 0], ["Na", "4g", 0, 0.3248, 0], ["Sc", "2d", 0, 0.5, 0.5], ["Sb", "4h", 0, 0.1654, 0.5], ["Te", "4i", 0.2545, 0, 0.7308], ["Te", "8j", 0.2368, 0.3387, 0.7276]], "relaxed_in": "r²SCAN+rVV10", "starting_structure": "a calculated one from the Alexandria database"}, "ground_state": {"method": "r²SCAN+rVV10", "program": "dft", "energy_above_hull_meV_per_atom": 0, "magnetic_order": "none"}, "notes_on_the_results": {"notes": ["By Löwdin's projections, Sb's valence shell holds 1.95 s and 2.61 p electrons, of which the p orbital along the axis of Vzz holds 0.87 electrons, and the two across it 0.87 each on average. These counts move charge from anions to cations, so they compare only between sites with like neighbours, and to about 0.03 electron. In our tests an imbalance of under 0.2 electron followed the gradient poorly. In a few test crystals an s electron was worth about −19 mm/s of shift, and a p electron +1."]}, "run_times": {"this_property": ["r²SCAN+rVV10 single point with electric field gradients (12 atoms, 108 k-points): 19 s on 16 vCPUs (Intel Xeon).", "r²SCAN+rVV10 single point (12 atoms, 108 k-points): 21 s on 16 vCPUs (Intel Xeon).", "Together these used 11 vCPU-minutes."]}}